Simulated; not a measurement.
{"material": "amorphous Si₂₃Sb₅S₆₂Te₁₀", "family": "infrared chalcogenide glasses", "design": {"base": "S", "second": "Te", "second_percent": 10, "third": "Si", "third_percent": 23, "fourth": "Sb", "fourth_percent": 5}, "nominal_atomic_percent": {"S": 62.0, "Sb": 5.0, "Si": 23.0, "Te": 10.0}, "method": "One cell of this glass, which learned potentials quenched from the melt and DFT then relaxed. One cell's values scatter about the glass's. The melts were cooled under a load, which was chosen to bring six trial glasses near their measured densities. So fast a quench leaves more disorder than a real glass has, and the composition may really crystallise or unmix. VASP then calculated the cells in r²SCAN+rVV10 at one k-point, without spin. A cell counts as relaxed if no force is over 0.15 eV/Å. A learned potential proposes how the ions follow a strain or a field, and directions in which it slides are pinned. That can leave one cell's modulus a fifth too high. The moduli are Voigt's averages, an upper bound. Neighbours are counted within 0.4 Å of the sum of their covalent radii but not across four-membered rings, and their means are over the atoms. The mean bond length averages each kind of bond's median. The formation energy is from the elements' crystals and molecules, whose runs had their own cutoff and k-meshes, with no correction. The electrons' responses are plain r²SCAN's. The spectrum is of independent electrons on a finer mesh, with the empty bands raised by HSE06's shift. Tauc's line is fitted where α is 100,000 to 400,000 per cm. The index is at 1550 nm, from that spectrum alone. The index leaves out the defects' absorption, below the Tauc gap or under 0.25 eV in r²SCAN. A nearly gapless cell's index can be a fifth from the others'.", "check_against_measurements": {"summary": "Against measurements on chalcogenide films and glasses, this method's mean error, and its root-mean-square error in a change, were: density 3% low and 4% (32 cases, and 1 with no value); Young's modulus 14% low and 20% (32 cases); index 7% high and 11% (18 cases); dielectric constant κ 4% high and 24% (8 cases, and 2 with no value); Tauc gap 22% low and 29% (27 cases). Over amorphous materials of all sorts, they were 1% high and 2% for 50 bond lengths, and 1% high and 13% for 53 coordination numbers. Between like materials the Tauc gap did no better than predicting no change. There were too few cases to judge dielectric constant κ. No formation energy or thermal conductivity was compared.", "properties": {"density": {"bar": "met", "least_change_taken_as_resolved": "10%"}, "Young's modulus": {"bar": "missed, with an error in a change of 20%, against a bar of 13% and 44% for predicting no change", "least_change_taken_as_resolved": "22%"}, "refractive index": {"bar": "missed, with an error in a change of 11%, against a bar of 3.5% and 22% for predicting no change", "least_change_taken_as_resolved": "13%"}, "mean bond length": {"bar": "missed, with an error in a change of 2.7% among films, against a bar of 2% and 22% for predicting no change", "least_change_taken_as_resolved": "4%"}, "mean coordination number": {"bar": "missed, with an error in a change of 13% (15% among films), against a bar of 10% and 69% for predicting no change", "least_change_taken_as_resolved": "17%"}}, "failed": {"Tauc gap, between like materials": "an error in a change of 29%, against a bar of 9% and 24% for predicting no change"}}, "atoms_in_the_cell": {"S": 63, "Sb": 6, "Si": 23, "Te": 10}, "density_g_per_cm3": 2.667, "mean_coordination": 2.588, "mean_bond_length_angstrom": 2.259, "formation_energy_ev_per_atom": -0.452, "refractive_index": 2.198, "tauc_gap_ev": 1.846, "electronic_dielectric_constant": 5.584, "hse06_gap_between_levels_at_gamma_ev": 0.681, "failures": ["It gave no ions' response. The learned potential, which proposes the ions' moves, kept sliding into other minima.", "It gave no elastic constants. The learned potential, which proposes the ions' moves, kept sliding into other minima."], "structure_from_the_learned_potential": {"cubic_cell_side_angstrom": 14.201, "positions_angstrom": {"S": [[5.058, 12.375, 1.489], [13.968, 9.135, 6.235], [12.847, 3.488, 0.672], [4.428, 11.492, 5.096], [7.7, 11.032, 0.212], [5.992, 1.262, 4.92], [6.734, 11.18, 9.257], [2.331, 4.417, 0.24], [9.293, 11.11, 4.363], [6.872, 5.023, 10.019], [9.803, 5.184, 0.159], [10.22, 1.691, 0.789], [13.132, 6.538, 8.336], [12.34, 8.692, 11.093], [3.229, 6.019, 4.78], [0.101, 5.244, 3.196], [13.945, 14.005, 1.241], [1.904, 3.772, 11.145], [3.391, 10.485, 8.49], [12.129, 9.421, 3.04], [7.508, 12.912, 6.809], [10.956, 11.96, 1.4], [4.565, 9.353, 13.84], [10.162, 0.808, 11.659], [13.623, 6.567, 13.536], [2.581, 7.522, 1.87], [1.302, 12.188, 12.489], [5.795, 9.151, 2.649], [7.471, 3.083, 1.788], [7.201, 6.805, 12.7], [9.609, 0.782, 5.261], [2.521, 6.297, 8.044], [13.511, 1.677, 4.124], [13.729, 1.566, 12.258], [9.726, 4.237, 12.489], [5.408, 6.088, 1.094], [10.719, 8.676, 14.048], [3.008, 0.963, 13.066], [12.315, 12.573, 4.7], [10.453, 4.395, 3.249], [12.463, 12.564, 10.213], [8.353, 8.293, 9.76], [1.695, 11.103, 2.796], [10.197, 5.763, 11.193], [2.765, 0.04, 3.418], [5.614, 6.9, 7.257], [6.728, 4.566, 4.872], [8.068, 13.78, 2.522], [3.455, 4.407, 3.478], [8.973, 5.64, 7.393], [10.575, 8.832, 7.437], [4.543, 12.453, 11.413], [5.261, 3.58, 12.665], [8.141, 7.721, 5.023], [7.489, 2.279, 7.616], [3.876, 6.39, 11.751], [1.509, 12.398, 6.122], [4.403, 13.523, 7.993], [4.261, 3.482, 7.147], [7.079, 0.349, 13.718], [11.608, 6.685, 5.238], [13.636, 10.09, 14.111], [1.98, 0.45, 10.027]], "Sb": [[0.388, 3.0, 2.295], [13.361, 13.43, 13.072], [12.326, 5.671, 1.654], [0.579, 5.928, 6.56], [1.975, 13.098, 1.29], [10.072, 12.657, 6.142]], "Si": [[5.8, 10.461, 0.974], [3.421, 11.948, 6.91], [12.683, 8.355, 13.2], [2.712, 13.534, 11.681], [8.19, 1.201, 1.146], [3.423, 5.578, 1.663], [6.108, 2.968, 6.159], [5.804, 5.451, 11.804], [4.037, 5.562, 6.74], [2.601, 12.287, 4.277], [11.83, 10.071, 1.045], [3.333, 4.493, 12.558], [7.677, 0.665, 6.162], [4.741, 11.925, 9.338], [7.285, 6.138, 6.171], [4.568, 8.031, 1.323], [7.028, 12.94, 0.898], [8.211, 6.476, 10.826], [1.537, 1.747, 11.692], [9.566, 3.566, 1.602], [11.205, 11.321, 3.474], [12.392, 7.879, 6.858], [9.812, 7.237, 6.231]], "Te": [[6.556, 9.425, 10.985], [13.567, 10.7, 8.202], [10.451, 11.342, 10.781], [1.262, 1.789, 5.449], [0.347, 9.318, 10.279], [11.763, 2.787, 6.803], [12.158, 0.309, 8.296], [8.746, 13.477, 10.439], [0.155, 3.289, 7.632], [10.887, 2.224, 9.785]]}}, "structure_relaxed_by_dft": {"cubic_cell_side_angstrom": 14.276, "positions_angstrom": {"S": [[5.047, 12.416, 1.471], [13.999, 9.219, 6.219], [12.891, 3.517, 0.668], [4.573, 11.765, 5.202], [7.731, 10.886, 0.567], [6.14, 1.265, 5.066], [6.895, 11.338, 9.607], [2.536, 4.142, 0.248], [9.284, 11.292, 4.4], [6.858, 5.254, 9.986], [9.806, 5.132, 0.079], [10.271, 1.644, 0.807], [13.156, 6.645, 8.337], [12.345, 8.804, 11.105], [3.206, 6.05, 4.722], [14.259, 5.35, 3.209], [14.013, 14.101, 1.357], [2.014, 3.684, 11.188], [3.633, 10.533, 8.536], [11.952, 9.444, 3.015], [7.782, 13.21, 7.224], [10.94, 12.003, 1.316], [4.593, 9.34, 13.957], [10.354, 0.861, 11.779], [13.522, 6.56, 13.507], [2.493, 7.364, 1.683], [1.217, 12.219, 12.638], [5.48, 9.163, 2.803], [7.448, 2.988, 1.632], [7.241, 6.816, 12.786], [9.726, 0.866, 5.302], [2.54, 6.344, 8.019], [13.513, 1.743, 4.181], [13.844, 1.565, 12.355], [9.734, 4.181, 12.48], [5.453, 6.087, 1.172], [10.663, 8.705, 14.053], [3.016, 0.886, 13.182], [12.367, 12.641, 4.558], [10.375, 4.402, 3.185], [12.611, 12.903, 10.342], [8.522, 8.438, 9.983], [1.727, 11.23, 3.05], [10.228, 5.717, 11.21], [2.797, 0.109, 3.481], [5.624, 6.995, 7.137], [6.802, 4.614, 4.799], [8.051, 13.856, 2.598], [3.368, 4.385, 3.489], [8.966, 5.773, 7.361], [10.603, 8.923, 7.389], [4.474, 12.372, 11.607], [5.398, 3.575, 12.616], [8.192, 7.791, 4.926], [7.624, 2.517, 7.648], [3.882, 6.364, 11.875], [1.682, 12.609, 6.344], [4.578, 13.62, 8.237], [4.342, 3.572, 7.108], [7.263, 0.077, 13.768], [11.644, 6.74, 5.224], [13.61, 10.046, 14.221], [1.986, 0.332, 10.152]], "Sb": [[0.338, 3.104, 2.342], [13.443, 13.542, 13.291], [12.306, 5.698, 1.61], [0.539, 5.975, 6.591], [1.975, 13.147, 1.446], [10.282, 12.761, 6.113]], "Si": [[5.726, 10.44, 1.121], [3.611, 12.105, 7.061], [12.631, 8.382, 13.21], [2.677, 13.515, 11.832], [8.247, 1.098, 1.114], [3.472, 5.478, 1.628], [6.206, 3.074, 6.155], [5.841, 5.5, 11.828], [4.04, 5.641, 6.683], [2.686, 12.481, 4.446], [11.759, 10.072, 1.0], [3.438, 4.412, 12.602], [7.835, 0.796, 6.343], [4.853, 11.975, 9.531], [7.312, 6.226, 6.082], [4.49, 7.99, 1.336], [7.082, 12.87, 1.011], [8.271, 6.552, 10.916], [1.584, 1.684, 11.786], [9.536, 3.539, 1.529], [11.157, 11.404, 3.399], [12.413, 7.948, 6.835], [9.838, 7.327, 6.18]], "Te": [[6.672, 9.478, 11.211], [13.788, 10.657, 8.227], [10.579, 11.655, 10.136], [1.151, 1.847, 5.57], [0.349, 9.269, 10.365], [11.746, 2.654, 6.635], [12.591, 0.157, 8.318], [8.917, 13.867, 10.467], [0.013, 3.385, 7.692], [10.707, 1.898, 9.277]]}}, "run_times": ["melt and quench on a learned NEP in LAMMPS, and an anneal on PET-MAD-S 1.6, 6 runs (98 to 102 atoms): 1,040 to 1,114 s each on 4 vCPUs (AMD EPYC).", "r²SCAN+rVV10 relaxation in VASP, 6 runs (98 to 102 atoms): 471 to 2,121 s each on 16 vCPUs (AMD EPYC, Intel Xeon).", "r²SCAN response to a field in VASP, with no result: 127 s on 16 vCPUs (AMD EPYC).", "r²SCAN+rVV10 elastic constants in VASP, 5 runs (98 to 102 atoms): 1,066 to 2,090 s each on 16 vCPUs (AMD EPYC, Intel Xeon).", "HSE06 levels in VASP, 4 runs (98 to 102 atoms): 151 to 1,943 s each on 16 vCPUs (AMD EPYC, Intel Xeon).", "r²SCAN optical spectrum in VASP, 4 runs (98 to 102 atoms): 403 to 732 s each on 16 vCPUs (AMD EPYC, Intel Xeon).", "r²SCAN response to a field in VASP, 3 runs (98 to 102 atoms): 1,839 to 3,712 s each on 16 vCPUs (AMD EPYC, Intel Xeon).", "r²SCAN+rVV10 force constants in VASP, with no result, 2 runs: 332 to 347 s each on 16 vCPUs (AMD EPYC, Intel Xeon).", "r²SCAN+rVV10 elastic constants in VASP, with no result: 355 s on 16 vCPUs (AMD EPYC).", "r²SCAN+rVV10 force constants in VASP (98 atoms): 1,043 s on 16 vCPUs (AMD EPYC)."]}